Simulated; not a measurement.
{"formula": "ZrI2", "space_group": "P2_1/m", "property": "band gap", "method": {"name": "HSE06, without phonons or spin–orbit coupling, but for the values that name the coupling", "program": "dft"}, "notes": ["HSE06's band edges were sought on its k-mesh, at points where the ground state's bands lie at or near their edges, and where its own levels pointed to a narrower gap. So a place that symmetry doesn't fix is usually taken from those bands, and is only rough.", "The change that spin–orbit coupling makes to the gap is from HSE06 made self-consistent with it.", "Coordinates of k are in the reciprocal axes of the conventional cell."], "structure": {"cell": {"a": 6.863, "b": 3.75, "c": 15.07, "beta": 95.69}, "sites": [["Zr", "2e", 0.1866, 0.25, 0.497], ["Zr", "2e", 0.6877, 0.25, 0.0034], ["I", "2e", 0.1032, 0.25, 0.1092], ["I", "2e", 0.3877, 0.25, 0.8533], ["I", "2e", 0.5547, 0.25, 0.3908], ["I", "2e", 0.9494, 0.25, 0.6466]], "relaxed_in": "r²SCAN+rVV10", "starting_structure": "a measured one from the Crystallography Open Database"}, "values": {"band_gap_eV": 0.65, "gap_type": "indirect", "valence_top_at": "near k = (0, 0.14, 0)", "conduction_bottom_at": "near k = (0.49, 0.14, 0.01)", "least_direct_gap_eV": 0.74, "least_direct_gap_at": "near k = (0, 0.16, 0)", "band_gap_with_spin_orbit_eV": 0.65, "least_direct_gap_with_spin_orbit_eV": 0.74}, "measured": ["Measured: band gap 0.1 eV (α (β-MoTe2 type), approximate, electrical)."], "ground_state": {"method": "r²SCAN+rVV10", "program": "dft", "energy_above_hull_meV_per_atom": 0, "band_gap_eV": 0.28, "band_gap_with_spin_orbit_eV": 0.28, "magnetic_order": "none"}, "notes_on_the_results": {"notes": ["The coupling changes the ground state's gap, and its direct gaps on average, by so little that the bands are taken not to be inverted by it."], "on_the_method": {"known_error": "In our tests on 27 semiconductors to which it gave under 1 eV, HSE06 missed the measured gap by 0.2 eV on average."}}, "run_times": {"this_property": ["HSE06 single point with band energies, 3 runs (12 atoms, 40 k-points): from 45 s (bands at 8 k-points) to 46 s (bands at 9 k-points) on 32 vCPUs (AMD EPYC), summing to 2.3 min.", "HSE06 single point with band energies, 6 runs (12 atoms): from 35 s (15 k-points, bands at 12 k-points) to 2.1 min (24 k-points, bands at 8 k-points) on 16 vCPUs, summing to 6.1 min.", "HSE06+SOC single point with band energies, 3 runs (12 atoms, 24 k-points): from 6.0 min (bands at 3 k-points) to 9.6 min (bands at 8 k-points) on 16 vCPUs (AMD EPYC), summing to 24 min.", "Together these used 9.2 vCPU-hours."]}}